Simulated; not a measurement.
{"formula": "Mg4SnSi", "space_group": "R-3m", "property": "lattice thermal conductivity", "of": {"temperature_K": 300}, "method": {"name": "the phonons' Boltzmann equation with three-phonon, four-phonon and isotope scattering, and wave-like tunnelling between branches, on forces from r²SCAN", "program": "The DFT code, phono3py 4.13 and FourPhonon 1.3, with our own scripts for the force constants", "known_error": "In our test of r²SCAN near 300 K on 44 crystals that are bonded in three dimensions, it lay typically 13% above single crystals' measured values and 50% above polycrystals', and one in ten was off by a factor of 2."}, "notes": ["Sn and Si are ordered here on sites with like surroundings, over which a real sample may mix them at random. The conductivity is the ordered model's. Scattering by disorder is left out, so the disordered alloy's may be several times lower, above all where it mixes unlike masses.", "The conductivity is a mean over directions, for the perfect lattice as it is at 0 K, whether or not that survives to this temperature.", "The force constants were fitted to the forces in 124 randomly displaced supercells, without the long-range forces of Born charges, for which the crystal's gap in r²SCAN is too narrow.", "The strongest bonds set the cubic forces' share, which says little of a loosely held atom.", "The carriers' medians are weighted by the heat that each mode carries, and that of the free path needn't be the product of the other two. These medians follow whichever modes still carry the heat, so more scattering can raise them.", "Branches are counted from the lowest at each wavevector.", "The phonons' mesh has 2,025 wavevectors, and a listed mode's share of the heat is that of all its equivalent wavevectors together. The modes nearest Γ also stand for the longer waves that the mesh misses, so their shares, and those of the lowest frequencies, depend on the mesh.", "Tunnelling between branches is in the conductivity, and is left out of the shares of the heat and of the medians.", "An element's sites are numbered in the order in which the structure lists them.", "Wavevectors q are in the reciprocal axes of the conventional cell.", "The values leave out spin–orbit coupling.", "The remaining notes are on the crystal's structure and ground state.", "With spin–orbit coupling a gap in r²SCAN is usually too narrow, so it needn't be nearer the real one than the gap without."], "caution": "The crystal's structure or ground state is in some doubt; see the notes after the results.", "values": {"conductivity_W_per_m_K": 5.2, "conductivity_by_axis_W_per_m_K": {"a": 5.6, "b": 5.6, "c": 4.5}, "isotopically_pure_conductivity_W_per_m_K": 5.4, "conductivity_in_100_nm_grains_W_per_m_K": 3.5, "conductivity_by_axis_within_one_100_nm_grain_W_per_m_K": {"a": 3.9, "b": 3.9, "c": 2.7}, "frequency_below_which_heat_is_carried_in_100_nm_grains_cm-1": {"50%": 80, "90%": 218}, "percent_of_heat_by_the_lowest_three_branches_in_100_nm_grains": 64, "lattice_thermal_diffusivity_mm2_per_s": 3.2, "isochoric_heat_capacity_MJ_per_m3_K": 1.63, "heat_carriers": {"median_free_path_nm": 32, "median_speed_km_per_s": 2.8, "median_lifetime_ps": 12, "percent_of_heat_capacity_that_carries_half_the_heat": 1.2}, "frequency_below_which_heat_is_carried_cm-1": {"50%": 62, "90%": 200}, "percent_of_heat_by_frequency_cm-1": {"0 to 25": 10, "25 to 50": 29, "50 to 75": 22, "75 to 100": 14, "100 to 125": 6, "125 to 150": 4, "150 to 175": 2, "175 to 200": 3, "200 to 225": 5, "225 to 250": 2, "over 250": 3}, "percent_of_heat_by_branch": {"1": 24, "2": 25, "3": 26, "4": 5, "5": 5, "6": 1, "7 to 18": 14}, "modes_that_carry_the_most_heat": [{"branch": 3, "at": "q = (1/15, 0, 0)", "equivalent_wavevectors": 6, "frequency_cm-1": 32, "speed_km_per_s": 5.7, "lifetime_ps": 43, "percent_of_heat": 4.5}, {"branch": 2, "at": "q = (1/15, 0, 0)", "equivalent_wavevectors": 6, "frequency_cm-1": 21, "speed_km_per_s": 3.7, "lifetime_ps": 96, "percent_of_heat": 4.1}, {"branch": 3, "at": "q = (0, 0, 1/3)", "equivalent_wavevectors": 2, "frequency_cm-1": 30, "speed_km_per_s": 6.0, "lifetime_ps": 74, "percent_of_heat": 2.7}, {"branch": 1, "at": "q = (1/15, 0, 0)", "equivalent_wavevectors": 6, "frequency_cm-1": 19, "speed_km_per_s": 3.4, "lifetime_ps": 69, "percent_of_heat": 2.5}, {"branch": 3, "at": "q = (1/15, 0, 1/3)", "equivalent_wavevectors": 6, "frequency_cm-1": 43, "speed_km_per_s": 5.5, "lifetime_ps": 31, "percent_of_heat": 2.5}, {"branch": 3, "at": "q = (0, 1/15, 1/3)", "equivalent_wavevectors": 6, "frequency_cm-1": 44, "speed_km_per_s": 5.5, "lifetime_ps": 28, "percent_of_heat": 2.3}, {"branch": 3, "at": "q = (1/15, 1/15, 1/3)", "equivalent_wavevectors": 12, "frequency_cm-1": 60, "speed_km_per_s": 4.8, "lifetime_ps": 16, "percent_of_heat": 1.6}, {"branch": 2, "at": "q = (1/15, 0, 1/3)", "equivalent_wavevectors": 6, "frequency_cm-1": 27, "speed_km_per_s": 3.5, "lifetime_ps": 46, "percent_of_heat": 1.5}], "heat_capacity_weighted_anharmonic_linewidth_percent_of_frequency": 1.5, "cubic_forces_at_classical_thermal_displacements_percent_of_harmonic": 21, "four_phonon_percent_of_heat_carrying_phonons_scattering": 5, "tunnelling_percent_of_conductivity": 3}, "measured": ["Measured on Mg2Si0.5Sn0.5 (alloy, Fm-3m): thermal conductivity 1.9 W/(m K) (298 K, lattice part)."], "structure": {"cell": {"a": 4.636, "c": 22.674}, "sites": [["Mg", "6c", 0, 0, 0.1283], ["Mg", "6c", 0, 0, 0.3788], ["Sn", "3a", 0, 0, 0], ["Si", "3b", 0, 0, 0.5]], "relaxed_in": "r²SCAN", "starting_structure": "a calculated one from the Materials Project"}, "ground_state": {"method": "r²SCAN", "program": "dft", "energy_above_hull_meV_per_atom": 20, "magnetic_order": "none"}, "notes_on_the_results": {"notes": ["The conductivity would be 5% higher without four-phonon scattering, and 1% lower in the relaxation-time approximation.", "Our own correction for the longest sound waves, which phono3py's mesh samples poorly, gives 11% of the conductivity.", "The grains' walls are taken to scatter every phonon. The conductivity in grains includes 0.15 W/(m K) of tunnelling, which was calculated again with the walls' scattering added to the modes' widths. The values by axis within one grain include tunnelling.", "By the fitted force constants, the lowest optical mode at Γ is 87 cm⁻¹, moving the atoms mostly perpendicular to c, with 45% of its kinetic energy on Mg (41% on Mg1), 29% on Sn and 26% on Si; and the lowest mode of the waves that double the cell, at q = (0, 0, 3/2), is 55 cm⁻¹, moving the atoms mostly perpendicular to c, with 77% of its kinetic energy on Sn and 23% on Mg (23% on Mg2). A mode can be low because its atoms are heavy, so these shares needn't show which atom is held most loosely.", "A separate calculation of its harmonic spectrum, by frozen waves, found no imaginary mode at its own wavevectors.", "The remaining notes are on the crystal's structure and ground state.", "In r²SCAN, a gap as narrow as this crystal's is often half the real one, or less."]}, "run_times": {"this_property": ["Drawing of randomly displaced supercells: 1 s on 4 vCPUs (AMD EPYC).", "r²SCAN single point, 110 runs: from 5 s (18 atoms, 54 k-points) to 29 s (30 atoms, 80 k-points) on 16 vCPUs, summing to 20 min.", "r²SCAN single point, 18 runs (18 atoms): from 23 s (3×3×3 k-mesh) to 53 s (36 k-points) on 4 vCPUs (Intel Xeon), summing to 9.2 min.", "phono3py and FourPhonon, phonon Boltzmann transport with three-phonon scattering and randomly sampled four-phonon processes, after a fit of force constants to given forces (6 atoms, 2,025 three-phonon q-points): 4.0 min on 16 vCPUs (AMD EPYC).", "Together these used 7.0 vCPU-hours."]}}